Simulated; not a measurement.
{"formula": "Zr5Ga2Sb", "space_group": "I4/mcm", "property": "optical response and colour of a metal", "method": {"name": "r²SCAN", "program": "dft", "known_error": "In our tests on 21 metals, its reflectance near 633 nm missed the measured one by 4 percentage points in the median, but by 19 to 28 in copper, TiN and AuAl₂, and in an earlier test by 38 in VN."}, "notes": ["The spectrum is that of independent particles, without local fields or spin–orbit coupling. The free electrons' damping isn't calculated, but taken as 0.1 eV. The transitions between bands are smeared by 0.1 eV, and their lifetimes, which would smooth peaks and dips, are left out.", "A reflectance is a flat surface's at normal incidence, and the colour is that of its mirror reflection in daylight. They and ε are means over polarisations. The film is free-standing and has that mean ε, and the sunlight is AM1.5G. The sphere is far smaller than the wavelength, and a value for a range is a mean over photon energy.", "The lowest plasmon is taken as the first energy at which ε₁ rises through zero with an ε₂ under 2, or under 5 if that zero is sharp. The strongest peak of energy loss can lie far higher. Over 8 eV ε₁ often grazes zero, so the plasmon can be many eV wide, and another zero could have counted. Its energy hasn't been tested against measurement."], "values": {"unscreened_plasma_energy_of_free_electrons_eV": 2.56, "least_unscreened_plasma_energy_over_polarisations_eV": 2.2, "polarisation_of_plasmon_and_onset": "across c", "lowest_plasmon_eV": 16.59, "interband_onset_eV": null, "reflectance_percent": {"450 nm": 42, "550 nm": 43, "633 nm": 45, "650 nm": 46}, "permittivity_at_633_nm": {"ε1": 2.6, "ε2": 14}, "interband_ε2": {"0.5 eV": 76, "0.75 eV": 41, "1 eV": 27, "1.25 eV": 20, "1.5 eV": 18, "2 eV": 14, "3 eV": 12, "5 eV": 9.4}, "colour_CIELAB": {"L*": 72, "a*": 1, "b*": 1, "C*": 2}, "sunlight_absorbed_by_an_opaque_piece_percent": 48, "daylight_through_a_10_nm_film_percent": 32, "width_of_hyperbolic_range_eV": 0.0, "absorption_of_a_small_sphere_in_water_um2_per_um3": {"400 to 700 nm": 16, "700 to 1350 nm": 7.2}, "mean_interband_ε2_from_800_to_2500_nm": 33}, "structure": {"cell": {"a": 7.268, "c": 12.63}, "sites": [["Zr", "4c", 0, 0, 0], ["Zr", "16l", 0.1604, 0.6604, 0.1485], ["Ga", "8h", 0.3653, 0.8653, 0], ["Sb", "4a", 0, 0, 0.25]], "relaxed_in": "r²SCAN", "starting_structure": "a calculated one from the Alexandria database"}, "ground_state": {"method": "r²SCAN", "program": "dft", "energy_above_hull_meV_per_atom": 25, "magnetic_order": "none"}, "notes_on_the_results": {"notes": ["The free electrons' plasma energy is 2.56 eV (2.7 across c and 2.2 along c). The plasmon is given for light polarised across c, where the crystal conducts best. That polarisation's ε₁ first rises through zero at 1.74 eV, but with an ε₂ of 14 that is too damped to count as a plasmon. The lowest zero that is sharp, or has little loss, is the plasmon at 16.59 eV.", "For light polarised across c, the ε₂ of the transitions between bands is already over 1 at 0.3 eV, the lowest energy that is looked at, so no onset is given. A clear window, in which it stays under 1 just above the plasmon, is looked for only where the plasmon lies under 5 eV.", "At 633 nm, depending on the polarisation, it reflects 43% across c and 49% along c, a contrast of 5 points by the unrounded values.", "The absorption of a small sphere of it in water has no strong, clear peak between 0.5 and 5 eV, but rises to 50 μm² per μm³ by 5 eV. The sphere's plasmon needs ε₁ near −3.5 and a small ε₂.", "From 4.41 eV to 6.06 eV, ε₁ is negative for one polarisation and positive for another, and that is the widest of several such stretches. But to count as hyperbolic it has to be larger in size than ε₂ in both, and no such range is 0.05 eV wide. Within that stretch it comes nearest at 5.48 eV, where ε is 1.1 + 8.6i across c and −1.8 + 7.9i along c."]}, "run_times": {"this_property": ["r²SCAN single point with independent-particle optics (16 atoms, 200 k-points, 100-point k-mesh for the optics, 248 bands, k·p interpolation between the k-points): 2.1 min on 4 vCPUs (AMD EPYC)."]}}